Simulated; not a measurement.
{"material": "amorphous Dy₀.₉Al₀.₁O₁.₀₉N₀.₂₇ on Si", "family": "amorphous insulators on silicon, germanium and other cubic channels", "design": {"channel": "Si", "host": "Dy", "guest": "Al", "share": 0.1, "nitrogen": 0.2}, "what": "one cell of amorphous Dy₀.₉Al₀.₁O₁.₀₉N₀.₂₇", "formula": "Al4Dy37N11O45", "method": "Quenched from the melt with the learned potential PET-MAD, which also gave the vibrations, and relaxed with its cell in r²SCAN (our DFT code). The gap with vibrations is from one snapshot, so its difference from the gap at rest is noisy. A gap is at Γ. It passes over one filled level for every 20 anions, and up to as many empty ones that are spread over fewer than ten atoms. The optical permittivity is from r²SCAN in VASP.", "check_against_measurements": {"summary": "This method failed its check, against internal photoemission from one group on 12 channels and photoemission from seven groups on silicon. Between channels, a change in the insulator's conduction edge over the channel's valence edge was 0.68 eV off (root mean square), where 0.5 was allowed and predicting no change gives 0.70. A change of insulator was 0.69 eV off for electrons, against 0.64, and 0.87 for holes, against 0.92. Without silica, both were about twice as far off as predicting no change. Against internal photoemission, the conduction edges of insulators other than silica lay 0.5 eV too low on silicon, on average, and 0.5 eV too high on germanium. Barriers for holes were 0.7 eV too high on average, and Al₂O₃'s and HfO₂'s on silicon 0.9 to 2.3 eV too high. Nine of the alloy channels weren't compared, SiGe among them. The channel's gap, which the barrier for electrons subtracts, is unchecked, as are the density, the permittivity and the bonds.", "properties": {}}, "known_limit": "Where our DFT code holds a lanthanide's 4f shell in the core, it uses pslibrary's PAW files with an added f projector. That projector was set by agreement with VASP, so a repeat in VASP isn't wholly independent.", "caveats": ["The learned potential treated Dy as Y. DFT has Dy with its 4f shell in the core, so the edges leave out any 4f levels.", "By our own rule, a cell is partly crystallised if its cations' strongest Bragg peak is over half a perfect crystal's. Glassy ones have 0.15 to 0.4 of it, and some lie between.", "The hybrid's gaps of these glasses can miss those of real films by about 2 eV either way. Silica's is 9.9 eV against a measured 8.9 (Afanas'ev and Stesmans, 2000)."], "quench_ps": 13.8, "partly_crystallised": false, "density_g_cm3": 7.713, "optical_permittivity_zz": 4.173, "gap_ev": {"r2scan": 2.546, "hse06": 3.345, "dielectric_dependent_pbe0": 3.993, "dielectric_dependent_pbe0_with_vibrations": 3.849}, "cations": {"Al": {"anions_around": 4.0, "median_bond_angstrom": 1.814}, "Dy": {"anions_around": 5.757, "median_bond_angstrom": 2.293}}, "largest_force_left_ev_angstrom": 0.049, "structure_from_learned_potential": {"lattice_angstrom": [[11.489, 0.0, 0.0], [0.0, 11.489, 0.0], [0.0, 0.0, 11.489]], "sites_fractional": [["Al", 0.6112, 0.8301, 0.0762], ["O", 0.7125, 0.5834, 0.4009], ["N", 0.2557, 0.7189, 0.2422], ["Dy", 0.312, 0.6074, 0.6839], ["Dy", 0.1159, 0.3319, 0.7623], ["Dy", 0.0927, 0.5295, 0.1961], ["Dy", 0.1254, 0.0728, 0.5473], ["Dy", 0.148, 0.0516, 0.2464], ["O", 0.532, 0.9833, 0.3492], ["O", 0.5168, 0.1131, 0.8453], ["N", 0.8773, 0.373, 0.4207], ["Dy", 0.4481, 0.8335, 0.8689], ["O", 0.5251, 0.8891, 0.6731], ["Dy", 0.6407, 0.1436, 0.3603], ["N", 0.0348, 0.8871, 0.2083], ["Dy", 0.6006, 0.5645, 0.8607], ["Dy", 0.9053, 0.7528, 0.1714], ["O", 0.4694, 0.6724, 0.7648], ["Dy", 0.1104, 0.788, 0.3688], ["Dy", 0.1724, 0.8219, 0.0779], ["O", 0.6919, 0.4008, 0.5774], ["O", 0.2592, 0.9556, 0.392], ["Dy", 0.378, 0.6191, 0.1151], ["O", 0.718, 0.1157, 0.5266], ["Dy", 0.0431, 0.7635, 0.649], ["Dy", 0.3103, 0.3505, 0.2437], ["O", 0.0276, 0.8969, 0.5074], ["O", 0.1817, 0.657, 0.5305], ["Dy", 0.632, 0.2512, 0.9089], ["Dy", 0.6323, 0.0566, 0.6931], ["Al", 0.8404, 0.6696, 0.4406], ["O", 0.9838, 0.3959, 0.6442], ["Dy", 0.581, 0.4088, 0.1664], ["O", 0.7955, 0.9411, 0.7021], ["Dy", 0.8868, 0.3427, 0.9763], ["Dy", 0.3932, 0.0948, 0.0275], ["O", 0.2579, 0.1877, 0.1588], ["Dy", 0.5125, 0.3665, 0.606], ["O", 0.4624, 0.773, 0.4403], ["N", 0.2413, 0.4457, 0.0831], ["Dy", 0.8485, 0.0328, 0.1135], ["O", 0.0043, 0.4579, 0.8756], ["O", 0.7578, 0.1899, 0.768], ["O", 0.4773, 0.1442, 0.5922], ["O", 0.285, 0.9637, 0.1322], ["Dy", 0.4199, 0.9526, 0.5181], ["Dy", 0.5812, 0.6993, 0.5931], ["O", 0.6303, 0.7547, 0.9404], ["O", 0.8701, 0.9469, 0.9434], ["N", 0.7561, 0.8035, 0.4749], ["Dy", 0.8489, 0.968, 0.5136], ["O", 0.2105, 0.2168, 0.6475], ["Dy", 0.7985, 0.804, 0.8355], ["O", 0.4384, 0.4924, 0.2606], ["Dy", 0.9425, 0.2507, 0.2886], ["Dy", 0.3488, 0.132, 0.744], ["N", 0.1886, 0.4555, 0.3513], ["N", 0.4417, 0.5358, 0.5582], ["O", 0.0129, 0.2205, 0.8863], ["O", 0.5167, 0.7497, 0.1762], ["N", 0.9568, 0.6922, 0.8068], ["O", 0.7448, 0.4365, 0.8939], ["O", 0.2406, 0.479, 0.8009], ["O", 0.9218, 0.6238, 0.5676], ["O", 0.5104, 0.518, 0.0201], ["Dy", 0.8409, 0.2691, 0.5927], ["O", 0.511, 0.3842, 0.7965], ["Dy", 0.6371, 0.8089, 0.3293], ["Al", 0.7294, 0.4323, 0.4263], ["O", 0.3073, 0.7247, 0.9737], ["Dy", 0.3345, 0.5926, 0.4019], ["N", 0.7391, 0.8595, 0.1657], ["Dy", 0.9228, 0.0663, 0.8026], ["O", 0.6314, 0.3373, 0.3438], ["O", 0.0796, 0.1609, 0.3844], ["O", 0.0667, 0.9489, 0.7484], ["Dy", 0.0327, 0.4899, 0.4749], ["O", 0.0144, 0.1384, 0.1345], ["O", 0.3046, 0.9728, 0.8718], ["Dy", 0.1316, 0.2614, 0.0421], ["O", 0.7696, 0.2042, 0.0377], ["O", 0.8085, 0.1084, 0.2944], ["N", 0.9642, 0.6496, 0.3299], ["Dy", 0.3833, 0.8715, 0.2601], ["O", 0.5105, 0.9377, 0.0293], ["N", 0.4926, 0.2726, 0.0701], ["Al", 0.2104, 0.9124, 0.7676], ["O", 0.7127, 0.6486, 0.7292], ["O", 0.2742, 0.2293, 0.9033], ["Dy", 0.1121, 0.6087, 0.8977], ["O", 0.0464, 0.6703, 0.064], ["O", 0.277, 0.9777, 0.6434], ["Dy", 0.373, 0.3899, 0.941], ["O", 0.9859, 0.3769, 0.1365], ["O", 0.2091, 0.7587, 0.7593], ["Dy", 0.8712, 0.535, 0.7388], ["O", 0.9538, 0.1189, 0.6127]]}, "structure_after_r2scan": {"lattice_angstrom": [[11.446, -0.11, 0.074], [-0.11, 11.317, 0.051], [0.074, 0.051, 11.626]], "sites_fractional": [["Al", 0.6108, 0.829, 0.0769], ["O", 0.7155, 0.5839, 0.3935], ["N", 0.2551, 0.72, 0.2398], ["Dy", 0.3097, 0.6064, 0.6832], ["Dy", 0.1144, 0.3323, 0.763], ["Dy", 0.0926, 0.5306, 0.1993], ["Dy", 0.1289, 0.0769, 0.5479], ["Dy", 0.1483, 0.0509, 0.2472], ["O", 0.5361, 0.9834, 0.3498], ["O", 0.5177, 0.1086, 0.8427], ["N", 0.8787, 0.3722, 0.4213], ["Dy", 0.4451, 0.8311, 0.8741], ["O", 0.5255, 0.8864, 0.6668], ["Dy", 0.6485, 0.1431, 0.362], ["N", 0.0373, 0.8835, 0.2126], ["Dy", 0.599, 0.5648, 0.8609], ["Dy", 0.9062, 0.7505, 0.1782], ["O", 0.4666, 0.6708, 0.7666], ["Dy", 0.1141, 0.7883, 0.3713], ["Dy", 0.1744, 0.8191, 0.083], ["O", 0.6876, 0.398, 0.5688], ["O", 0.2633, 0.9569, 0.39], ["Dy", 0.3766, 0.6168, 0.1172], ["O", 0.7201, 0.1177, 0.5277], ["Dy", 0.0422, 0.765, 0.6471], ["Dy", 0.3048, 0.3486, 0.2464], ["O", 0.0297, 0.9001, 0.5071], ["O", 0.1812, 0.6561, 0.5309], ["Dy", 0.6318, 0.2506, 0.9081], ["Dy", 0.6335, 0.0557, 0.691], ["Al", 0.8407, 0.6705, 0.4424], ["O", 0.9851, 0.3988, 0.6457], ["Dy", 0.5795, 0.4063, 0.1611], ["O", 0.797, 0.9409, 0.6995], ["Dy", 0.8863, 0.3441, 0.9794], ["Dy", 0.3892, 0.0955, 0.0241], ["O", 0.2559, 0.1875, 0.1544], ["Dy", 0.5107, 0.3641, 0.6093], ["O", 0.4604, 0.7713, 0.4392], ["N", 0.2412, 0.4449, 0.0879], ["Dy", 0.8459, 0.0334, 0.1117], ["O", 0.0027, 0.4593, 0.8741], ["O", 0.7589, 0.1915, 0.7673], ["O", 0.479, 0.1456, 0.593], ["O", 0.285, 0.965, 0.1337], ["Dy", 0.4211, 0.953, 0.5151], ["Dy", 0.5794, 0.7024, 0.5973], ["O", 0.6276, 0.7559, 0.94], ["O", 0.8653, 0.9523, 0.9406], ["N", 0.7566, 0.805, 0.4733], ["Dy", 0.8515, 0.9717, 0.5078], ["O", 0.2152, 0.2211, 0.6491], ["Dy", 0.7973, 0.8055, 0.8356], ["O", 0.4382, 0.4879, 0.2606], ["Dy", 0.9465, 0.2493, 0.2919], ["Dy", 0.3501, 0.1315, 0.7443], ["N", 0.187, 0.4566, 0.3512], ["N", 0.44, 0.5349, 0.5593], ["O", 0.01, 0.2213, 0.8883], ["O", 0.5165, 0.7462, 0.1775], ["N", 0.9548, 0.6945, 0.8064], ["O", 0.7432, 0.4376, 0.8982], ["O", 0.2396, 0.4794, 0.8055], ["O", 0.9186, 0.6255, 0.569], ["O", 0.5089, 0.5189, 0.0206], ["Dy", 0.8405, 0.2723, 0.5928], ["O", 0.5122, 0.3835, 0.7972], ["Dy", 0.6367, 0.8022, 0.3303], ["Al", 0.7299, 0.4309, 0.4199], ["O", 0.307, 0.7226, 0.9749], ["Dy", 0.3388, 0.5913, 0.4034], ["N", 0.7391, 0.8571, 0.1652], ["Dy", 0.9227, 0.0685, 0.7983], ["O", 0.6382, 0.3358, 0.332], ["O", 0.0858, 0.1634, 0.3842], ["O", 0.068, 0.9525, 0.7453], ["Dy", 0.0333, 0.4929, 0.4758], ["O", 0.0136, 0.1364, 0.137], ["O", 0.3029, 0.9709, 0.8706], ["Dy", 0.1299, 0.262, 0.042], ["O", 0.7647, 0.2036, 0.0412], ["O", 0.8165, 0.0997, 0.3015], ["N", 0.9677, 0.6491, 0.3347], ["Dy", 0.3885, 0.8756, 0.2561], ["O", 0.5063, 0.9351, 0.0339], ["N", 0.4905, 0.2715, 0.0635], ["Al", 0.2099, 0.912, 0.7663], ["O", 0.7115, 0.6493, 0.7284], ["O", 0.2734, 0.2274, 0.9035], ["Dy", 0.1088, 0.6144, 0.8973], ["O", 0.0422, 0.6692, 0.0649], ["O", 0.2786, 0.978, 0.6427], ["Dy", 0.3711, 0.3923, 0.9408], ["O", 0.9851, 0.3774, 0.1378], ["O", 0.2053, 0.7565, 0.759], ["Dy", 0.8697, 0.5352, 0.7402], ["O", 0.9566, 0.1234, 0.6106]]}, "run_times": ["r²SCAN and HSE06 on the channel's crystal in our DFT code (8 atoms): 26 s on 16 vCPUs (Intel Xeon).", "melt, quench and vibrations of the glass with PET-MAD, 6 runs (97 atoms): 771 to 2,212 s each on 4 vCPUs (AMD EPYC, Intel Xeon).", "r²SCAN relaxation of the glass in our DFT code, 6 runs (97 atoms): 201 to 434 s each on 16 vCPUs (Intel Xeon).", "levels of the glass in our DFT code, once with HSE06 and twice with dielectric-dependent PBE0, 6 runs (97 atoms): 341 to 575 s each on 16 vCPUs (AMD EPYC, Intel Xeon).", "melt and quench of the insulator on the channel with PET-MAD, 10 runs (216 atoms): 539 to 1,076 s each on 16 vCPUs (AMD EPYC, Intel Xeon).", "r²SCAN relaxation of the stack in our DFT code, 10 runs (216 atoms): 137 to 373 s each on 16 vCPUs (AMD EPYC, Intel Xeon)."]}